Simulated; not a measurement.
{"formula": "K3UPu2S6", "space_group": "C2/m", "property": "orbital make-up of the electronic states", "method": {"name": "r²SCAN+rVV10, with Löwdin's projections of the states", "program": "our DFT code", "known_error": "In our tests on 61 crystals, our DFT code and VASP agreed within 0.05 eV on a centre and 1 point on a share nine times in ten, but another choice of orbitals often changes a share by 10 to 60% of itself, and typically moves a centre by 0.1 eV, or by 0.3 for an early metal's d and 0.7 for a metal's p."}, "notes": ["Our DFT code projects the states on free atoms' orbitals, made orthogonal by Löwdin's method, and our own script averages over energy, so counts and shares are approximate.", "A shell's centre is the mean energy of the middle 80% of its filled states, over all its element's atoms, and its marks are the means around their 10% and 90% points. Its count includes its share of the bonds, so a formally empty shell has one too.", "Energies are from the valence-band top, and states are counted down to −12 eV, or −17 for K 3p, U 6d, Pu 6d and S 3p. A shell may have gaps between its marks, so its centre is a mean and needn't be a level. Weight in a distant band can pull a mark far out, and the centre too.", "In reality the 5f states of U and Pu are much changed by spin–orbit coupling and by correlation, which are left out, so their figures are only a rough guide.", "The shares of the highest filled and the lowest empty state are means over any states that are degenerate with them. Those within 0.3 eV can differ, since a flatter band nearby can outweigh that state.", "The rest of the states lies in shells that aren't named, such as most elements' outer s, or in no orbital, as between the atoms. Most metals' empty p shells aren't projected on, so their neighbours' counts and shares take in part of that weight.", "The d shells of U and Pu are wide enough to take in part of the neighbours' states, so their weight in the filled states can be too high.", "The remaining notes are on the crystal's structure and ground state.", "A partly filled 5f shell has several states in r²SCAN, and a calculation can end in one that is up to 0.1 eV per atom above the lowest, with another gap and another ranking of the magnetic orders.", "The ground state's moments on uranium and plutonium are the spins alone, without the orbital moments that spin–orbit coupling brings. The real moments on uranium and plutonium, and their order, may be quite different, or they may vanish.", "r²SCAN puts the filled 5f levels of uranium and plutonium too high and the empty ones too low, so the real gap may be much wider than r²SCAN's.", "r²SCAN+rVV10 can choose the wrong magnetic order, or give one to a crystal that really has none."], "values": {"filled_shells": {"K 3p": {"electrons_per_atom": 6.0, "centre_eV": -14.81, "lower_mark_eV": -15.0, "upper_mark_eV": -14.5}, "U 6d": {"electrons_per_atom": 2.1, "centre_eV": null, "lower_mark_eV": null, "upper_mark_eV": -3.0}, "U 5f": {"electrons_per_atom": 3.0, "centre_eV": -0.6, "lower_mark_eV": -3.1, "upper_mark_eV": -0.1}, "Pu 6d": {"electrons_per_atom": 2.0, "centre_eV": null, "lower_mark_eV": null, "upper_mark_eV": -2.8}, "Pu 5f": {"electrons_per_atom": 5.4, "centre_eV": -1.08, "lower_mark_eV": -2.5, "upper_mark_eV": -0.5}, "S 3p": {"electrons_per_atom": 4.7, "centre_eV": -3.53, "lower_mark_eV": -4.6, "upper_mark_eV": -2.8}}, "shares_within_0.3_eV_of_the_valence_band_top_percent": {"U 5f": 67, "Pu 5f": 19, "S 3p": 6, "Pu 6d": 5, "U 6d": 1, "the rest": 2}, "shares_within_0.3_eV_of_the_conduction_band_bottom_percent": {"Pu 5f": 82, "U 5f": 5, "Pu 6d": 4, "S 3p": 4, "U 6d": 3, "the rest": 3}, "shares_of_the_highest_filled_state_percent": {"U 5f": 69, "Pu 5f": 17, "S 3p": 8, "Pu 6d": 5, "the rest": 2}, "shares_of_the_lowest_empty_state_percent": {"Pu 5f": 94, "U 6d": 3, "Pu 6d": 2, "the rest": 1}, "other_spins_edge_below_the_valence_band_top_eV": 2.51, "other_spins_edge_above_the_conduction_band_bottom_eV": 0.79, "top_and_bottom_have_opposite_spins": false}, "structure": {"cell": {"a": 7.168, "b": 12.39, "c": 7.64, "beta": 108.37}, "sites": [["K", "2a", 0, 0, 0], ["K", "4g", 0, 0.3329, 0], ["U", "2d", 0, 0.5, 0.5], ["Pu", "4h", 0, 0.1665, 0.5], ["S", "4i", 0.2375, 0, 0.7065], ["S", "8j", 0.2339, 0.3351, 0.7075]], "relaxed_in": "r²SCAN+rVV10", "starting_structure": "a calculated one from the Alexandria database"}, "ground_state": {"method": "r²SCAN+rVV10", "program": "our DFT code", "energy_above_hull_meV_per_atom": 0, "magnetic_order": "ferromagnetic"}, "notes_on_the_results": {"notes": ["Part of U 6d lies far down, among the s bands, which pull its lower mark down to −13.2 eV, and can pull its centre too, which comes out at −5.22 eV, so neither is given as a value.", "Part of Pu 6d lies far down, among the s bands, which pull its lower mark down to −13.2 eV, and can pull its centre too, which comes out at −5.49 eV, so neither is given as a value.", "The highest energy at which K 3p holds most of the states is −14.65 eV, and the next band begins 0.75 eV above that."]}, "run_times": {"this_property": ["Our DFT code, r²SCAN+rVV10 single point with density of states (12 atoms, 100 k-points, 800-point k-mesh for the density of states, spin-polarised): 4.0 min on 16 vCPUs (Intel Xeon)."]}}